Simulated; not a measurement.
{"formula": "KLiBiF6", "space_group": "P-31c", "property": "refractive index and optical absorption", "method": {"name": "r²SCAN by independent particles, moved to HSE06's gap, without excitons, local fields, phonons or spin–orbit coupling", "program": "dft", "known_error": "We have no test on magnets, and in our tests on 54 other crystals with direct gaps over 1.2 eV, it missed the refractive index measured below the gap by 3% on average."}, "notes": ["The onsets share the error of HSE06's gap. We have no test on such magnets, and in our tests on 44 magnetic insulators of 3d metals HSE06 missed the measured gap by 0.7 eV on average.", "The remaining notes are on the crystal's structure and ground state.", "r²SCAN can choose the wrong magnetic order, or give one to a crystal that really has none."], "caution": "Some of these results are doubtful; see the notes after them.", "structure": {"cell": {"a": 5.517, "c": 11.476}, "sites": [["K", "2b", 0, 0, 0], ["Li", "2c", "1/3", "2/3", 0.25], ["Bi", "2d", "2/3", "1/3", 0.25], ["F", "12i", 0.0122, 0.3778, 0.1491]], "relaxed_in": "r²SCAN", "starting_structure": "a calculated one from the Alexandria database"}, "values": {"refractive_index_at_long_wavelengths": 1.58, "electronic_permittivity": 2.51, "refractive_index_at_589_nm": 1.47, "refractive_index_at_589_nm_by_polarisation": {"across c": 1.45, "along c": 1.53}, "birefringence_at_long_wavelengths": 0.125, "birefringence_at_589_nm": 0.142, "abbe_number": null, "onset_of_direct_absorption_at_1_per_μm_eV": 1.6, "onset_above_band_gap_eV": 0.13, "onset_of_direct_absorption_at_10_per_μm_eV": 1.63, "direct_absorption_at_589_nm_per_μm": 0, "efficiency_of_an_ideal_solar_cell_0.5_μm_thick_by_direct_absorption_percent": 5.4}, "ground_state": {"method": "r²SCAN", "program": "dft", "energy_above_hull_meV_per_atom": 96, "magnetic_order": "antiferromagnetic"}, "notes_on_the_results": {"notes": ["Every transition is moved up by 0.92 eV, which makes the least direct gap 1.58 eV, as in HSE06. The band gap in HSE06 is 1.47 eV, and without phonons nothing is absorbed between the two.", "The figures along and across the crystal's axes are averaged over magnetic domains, but a difference between polarisations, such as a birefringence, is a single domain's, and may come mostly from its magnetic order.", "The transition across r²SCAN's least direct gap is forbidden or nearly so: its Kane energy 2|p|²/m is under 0.01 eV. No transition at that point up to 3.0 eV higher has a mean Kane energy of 1 eV. But absorption is strong just above that gap, so the transition across the least direct gap doesn't describe the edge.", "The polarisations' onsets lie close together: their spread, from where one reaches 1 per μm to where all do, is 0.04 eV.", "Up to 9 eV, the mean ε₂, smoothed by 0.1 eV, has peaks of 1.6 at 1.7 eV, 1.8 at 4.4 eV, 5.2 at 6.3 eV and 1.2 at 7.8 eV.", "The mean index rises by 0.1844 from 656 to 486 nm, for an Abbe number of 2.6, which doesn't count, since the crystal absorbs at or near those wavelengths.", "The mean indices, the absorption, its onsets and the efficiency are from n and k averaged over the three principal polarisations, whose permittivities are the eigenvalues of the complex tensor. The electronic permittivity is the mean of those eigenvalues in the static limit, and so needn't be the mean index squared. At 589 nm the three polarisations have indices of 1.39, 1.51 and 1.53. The calculated state has less symmetry than the space group, so the principal polarisations aren't those that the space group singles out, and this spectrum is that of one domain. A figure across c is from ε averaged over that plane.", "Sunlight (AM1.5G) offers 30.0 mA/cm² above the band gap of 1.47 eV, of which a film 500 nm thick on a mirror, with no reflection at its front, absorbs 5.2 by direct transitions. With only the radiative loss of a perfect absorber with that gap, a film's efficiency would be 5.4%. That is as uncertain as the absorption near the edge.", "At photon energies where a polarisation has a negative ε₁ and an ε₂ under 0.05, it reflects light and hardly absorbs it, so its k counts as zero in the absorption, the onsets and the efficiency. That holds for a uniform film, and for these smeared lines, which have no far tails. Lines with tails could absorb much of that light, and so could a film of very fine grains, unless all three ε₁ are negative. Counting that k would raise the efficiency from 5.4 to 5.6%.", "The shift exceeds the gap that it corrects, so the strength of the absorption near the edge is uncertain. Where that absorption is strong, the index is uncertain too, even at long wavelengths. In a magnet one shift for all transitions is crude, and those within an ion's own shell, which colour many such crystals, are missing. If p, d or f levels of Bi form a band edge, spin–orbit coupling mixes them, which can brighten a weak or forbidden transition, though not one that parity forbids.", "The order of its spins splits polarisations that the given structure makes alike, so the spread of the onsets is unsure, and the birefringence may owe something to that order.", "The remaining notes are on the crystal's structure and ground state.", "Each spin is spread over several atoms or lies between them. The spin density's absolute value adds up to 1.09 μB per formula unit, and the moments within atomic spheres, without their signs, to 0.86. The state that counts as parallel spins has a net moment of 1.00 μB per formula unit.", "The ground state's band edges weren't searched for again with spin–orbit coupling, so its gap with that may be too wide.", "Where a spin is spread over several atoms, as here, the gap in r²SCAN was typically about half of HSE06's in our tests.", "By the formula's charges, its Bi has a partly filled s shell, so in the real crystal those ions may split into two valences, and have no moments. In our tests the lowest forms of BaBiO₃, SrBiO₃ and BiO₂ had two Bi sites and no moments."]}, "run_times": {"this_property": ["HSE06 single point with band energies (36 atoms, 18 k-points, bands at 6 k-points, spin-polarised): 1.9 min on 32 vCPUs (Intel Xeon).", "r²SCAN single point with independent-particle optics (36 atoms, 96 k-points, 122 empty bands, k·p interpolation between the k-points, spin-polarised): 79 min on 16 vCPUs (Intel Xeon).", "r²SCAN single point with independent-particle optics (36 atoms, 96 k-points, 1 k-point for the optics, 48 empty bands, spin-polarised): 46 min on 4 vCPUs (Intel Xeon).", "Together these used 25 vCPU-hours."]}}